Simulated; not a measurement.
{"subject": "Segregation of Ag to the coincidence interface of Cu(111) with C-terminated 3C-SiC(-1-1-1)", "series": ["Guests at the coincidence interface of Cu(111) with C-terminated 3C-SiC(-1-1-1), in which the guest changes", "Ag at the interfaces of Cu (fcc), in which the other material or the faces that meet changes"], "method": "Plane-wave PAW r²SCAN, at a cutoff of 450 eV, with no spin–orbit coupling, zero-point energy or entropy. The periodic cell has 163 sites and one guest for every 0.72 nm² of the interface, 9.1 Å from its images. Its size is fixed, and its second interface, whose atoms are held, is 14.4 Å away across the Cu. The learned potential PET-MAD proposed forms at the interface from 25 starts. r²SCAN relaxed 7 of those forms, mostly the likeliest to be lowest. The perfect crystal, in a cell of 108 sites, was searched likewise. The starts had the guest both on sites and in holes, and an atom that it replaces goes to the perfect crystal. A guest beside a vacancy wasn't tried, and a large one may lie lower there. Nor was it tried on the sites of the SiC or inside that, where it may lie lower. Relaxations ran to 0.015 eV/Å, looser than the program's default, on 6 k-points with a Gaussian smearing of 0.25 eV. Each energy is a single point on 34 k-points, at a smearing of 0.15 eV, with a search for lower electronic states, extrapolated to no smearing. In those the program solves a few k-points and interpolates to the rest, which isn't its default, and the search's trials take a coarser mesh. The other cells' meshes are about as dense. The other methods are such single points on r²SCAN's lowest structures, scaled to their own volume of Cu: PBEsol (390 eV, lengths × 0.9964) and RPBE (390 eV, lengths × 1.0269). Neighbours are an element's atoms up to 1.25 times as far as its nearest. A segregation energy is a form's energy less that of the guest's lowest form in the perfect crystal, so a negative one means that the interface binds it. Whether the guest would dissolve or precipitate isn't tested.", "known_errors": "In our tests on 6 cases at interfaces, twice the area moved the lowest segregation energy by 0.04 eV on average (8% of the mean size, and at most 0.11 eV), and the change in the work of separation by 0.07 eV on average (8% of the mean size, and at most 0.18 eV). Harder searches on other potentials found a form over 0.05 eV lower, in the bulk or at the interface, in none of 20 random cases, and on the faces in 4 of 20. None of those tests had a compound wire or SiO2. ", "lab_check": "Too few measurements could be compared to pass or fail our segregation energies at interfaces. Against the only one, a loosely measured enthalpy at Al's interface with Al₂O₃, r²SCAN bound the guest too weakly, by 57% of the measured size.", "clean_interface": {"method": "r²SCAN", "surface_cells_of_wire_and_partner": [13, 9], "angle_between_their_shortest_lattice_vectors_deg": 13.9, "wire_strain_percent": 0, "partner_principal_strains_percent": [-1.4, -1.4], "wire_thickness_A": 14.4, "partner_thickness_A": 10.3, "wire_atoms_in_a_full_layer": 13, "wire_atoms_added_at_the_interface": 0, "wires_outer_layers": [{"atoms": 13, "spacing_from_the_partners_first_layer_A": 1.86}], "pairs_across_the_interface": {"Cu-C": {"shortest_A": 1.98, "within_2.5_A": {"pairs_per_nm2": 26.4, "mean_A": 2.25}}, "Cu-Si": {"shortest_A": 2.51, "within_2.92_A": {"pairs_per_nm2": 16.7, "mean_A": 2.69}}}, "work_of_separation_J_m2": 3.07, "work_of_parting_one_layer_within_the_wire_J_m2": 3.39, "found_by": "learned potentials' searches over translations and the number of the wire's atoms, with the lowest forms relaxed in r²SCAN. The orientation and termination were chosen, and the interface was kept sharp."}, "in_the_perfect_crystal": [{"form": "in place of Cu", "r²SCAN": {"site_without_the_guest": {"neighbours": "12 Cu at a mean 2.53 Å", "Voronoi_volume_A3": 11.4}, "guest_to_neighbours_A": {"Cu": [2.59, 2.59, 2.59, 2.59, 2.59, 2.59, 2.59, 2.59, 2.59, 2.59, 2.59, 2.59]}, "guest_Voronoi_volume_A3": 12.3, "largest_move_of_the_host_A": 0.06, "guest_Bader_charge_e": -0.17, "guest_Hirshfeld_moment_muB": 0.0}, "PBEsol": {"guest_Hirshfeld_moment_muB": 0.0}, "RPBE": {"guest_Hirshfeld_moment_muB": 0.0}}], "at_the_interface": [{"form": "in place of Cu, 3.0 Å from the plane", "such_places_per_nm2": 4.17, "r²SCAN": {"site_without_the_guest": {"neighbours": "12 Cu at a mean 2.54 Å", "Voronoi_volume_A3": 11.5}, "guest_to_neighbours_A": {"Cu": [2.56, 2.58, 2.58, 2.58, 2.58, 2.59, 2.61, 2.61, 2.62, 2.62, 2.63, 2.64]}, "guest_Voronoi_volume_A3": 12.4, "largest_move_of_the_host_A": 0.12, "guest_Bader_charge_e": -0.16, "guest_Hirshfeld_moment_muB": 0.0, "segregation_energy_eV": -0.04}, "PBEsol": {"guest_Hirshfeld_moment_muB": 0.0}, "RPBE": {"guest_Hirshfeld_moment_muB": 0.0}}, {"form": "in place of Cu, 3.0 Å from the plane (the roomiest site)", "such_places_per_nm2": 4.17, "r²SCAN": {"site_without_the_guest": {"neighbours": "12 Cu at a mean 2.53 Å", "Voronoi_volume_A3": 11.5}, "guest_to_neighbours_A": {"Cu": [2.55, 2.56, 2.58, 2.58, 2.59, 2.59, 2.59, 2.61, 2.62, 2.62, 2.63, 2.64]}, "guest_Voronoi_volume_A3": 12.4, "largest_move_of_the_host_A": 0.14, "guest_Bader_charge_e": -0.17, "guest_Hirshfeld_moment_muB": 0.0, "segregation_energy_eV": -0.01}}, {"form": "in place of Cu, 3.0 Å from the plane", "such_places_per_nm2": 1.39, "r²SCAN": {"site_without_the_guest": {"neighbours": "12 Cu at a mean 2.53 Å", "Voronoi_volume_A3": 11.4}, "guest_to_neighbours_A": {"Cu": [2.58, 2.58, 2.58, 2.59, 2.59, 2.59, 2.59, 2.6, 2.6, 2.6, 2.61, 2.61]}, "guest_Voronoi_volume_A3": 12.3, "largest_move_of_the_host_A": 0.09, "guest_Bader_charge_e": -0.17, "guest_Hirshfeld_moment_muB": 0.0, "segregation_energy_eV": 0.0}}, {"form": "in place of Cu, 3.0 Å from the plane", "such_places_per_nm2": 4.17, "r²SCAN": {"site_without_the_guest": {"neighbours": "12 Cu at a mean 2.53 Å", "Voronoi_volume_A3": 11.4}, "guest_to_neighbours_A": {"Cu": [2.55, 2.58, 2.58, 2.58, 2.58, 2.58, 2.59, 2.59, 2.6, 2.61, 2.61, 2.61]}, "guest_Voronoi_volume_A3": 12.3, "largest_move_of_the_host_A": 0.11, "guest_Bader_charge_e": -0.18, "guest_Hirshfeld_moment_muB": 0.0, "segregation_energy_eV": 0.03}}, {"form": "in place of Cu, 3.0 Å from the plane", "such_places_per_nm2": 4.17, "r²SCAN": {"site_without_the_guest": {"neighbours": "12 Cu at a mean 2.52 Å", "Voronoi_volume_A3": 11.4}, "guest_to_neighbours_A": {"Cu": [2.56, 2.57, 2.57, 2.58, 2.58, 2.58, 2.59, 2.59, 2.6, 2.6, 2.61, 2.61]}, "guest_Voronoi_volume_A3": 12.2, "largest_move_of_the_host_A": 0.07, "guest_Bader_charge_e": -0.2, "guest_Hirshfeld_moment_muB": 0.0, "segregation_energy_eV": 0.04}}, {"form": "in place of Cu, 0.9 Å from the plane", "such_places_per_nm2": 4.17, "r²SCAN": {"site_without_the_guest": {"neighbours": "2 C at a mean 2.37 Å, 9 Cu at a mean 2.54 Å and 3 Si at a mean 3.01 Å", "Voronoi_volume_A3": 11.4}, "guest_to_neighbours_A": {"C": [2.45, 2.55, 2.85], "Cu": [2.5, 2.56, 2.57, 2.58, 2.58, 2.59, 2.6, 2.64, 2.66], "Si": [2.87, 3.13, 3.22]}, "guest_Voronoi_volume_A3": 12.3, "largest_move_of_the_host_A": 0.16, "guest_Bader_charge_e": 0.08, "guest_Hirshfeld_moment_muB": 0.0, "segregation_energy_eV": 0.08}}, {"form": "in place of Cu, 1.0 Å from the plane (the tightest site)", "such_places_per_nm2": 1.39, "r²SCAN": {"site_without_the_guest": {"neighbours": "1 C at a mean 1.98 Å and 9 Cu at a mean 2.53 Å", "Voronoi_volume_A3": 11.2}, "guest_to_neighbours_A": {"C": [2.13], "Cu": [2.55, 2.55, 2.55, 2.6, 2.6, 2.6, 2.61, 2.61, 2.61]}, "guest_Voronoi_volume_A3": 12.2, "largest_move_of_the_host_A": 0.1, "guest_Bader_charge_e": -0.04, "guest_Hirshfeld_moment_muB": 0.0, "segregation_energy_eV": 0.15}}], "lowest_form": {"segregation_energy_eV": {"r²SCAN": -0.04, "PBEsol": -0.04, "RPBE": -0.09}, "agreement": "In RPBE the interface binds the guest. In r²SCAN and PBEsol the value is within 0.05 eV of zero. They span 0.05 eV, or 56% of the largest."}, "cohesion": {"method": "The cell is parted between its two materials by 13 Å of vacuum, with a dipole correction, and relaxed. The change in the work of separation is the guest's energy on the faces less that in its lowest form at the interface (Rice and Wang's measure), so a positive one strengthens it and a negative one embrittles it. This is ideal brittle parting, with no plasticity, and it matters only as far as the guest gathers there. r²SCAN relaxed 4 of the potential's forms on the faces. The two materials stay joined at the cell's second interface.", "lab_check": "This sort missed its lab check, of the sign of a guest's effect on adhesion. With the guest in the lowest form that counted on either face, r²SCAN (in some cases r²SCAN+rVV10) had the right sign in 12 of 13 cases where it lowers a measured adhesion, and in 6 of 11 where it raises one (3 of 11 before we found values on oxides' faces unsound, and stopped counting them). With the guest kept on the wire's face those were 9 of 13 and 9 of 11. Most of the measurements are loose, and a bare face can be far more reactive than a real one.", "doubts": ["Some of these results are doubtful; see the notes after them."], "with_the_guest_on_the_face_of_the_wire": {"form": "in place of Cu, 0.3 Å beyond the outermost plane of the face of Cu", "r²SCAN": {"site_without_the_guest": {"neighbours": "9 Cu at a mean 2.52 Å"}, "guest_off_that_site_A": 0.31, "guest_to_neighbours_A": {"Cu": [2.6, 2.6, 2.6, 2.61, 2.61, 2.61, 2.75, 2.75, 2.75]}, "largest_move_of_the_host_A": 0.09, "guest_Bader_charge_e": -0.13, "guest_Hirshfeld_moment_muB": 0.0, "change_in_work_function_eV": -0.02, "segregation_energy_eV": -0.58}, "PBEsol": {"guest_Hirshfeld_moment_muB": 0.0}, "RPBE": {"guest_Hirshfeld_moment_muB": 0.0}, "change_in_work_of_separation_eV_per_guest": {"r²SCAN": -0.54, "PBEsol": -0.5, "RPBE": -0.42}, "at_this_coverage": {"r²SCAN": {"J_m2": -0.12, "percent_of_the_clean_work": -3.9}}, "agreement": "The methods agree on the sign. In r²SCAN, PBEsol and RPBE it lowers the work of separation of the interface. They span 0.12 eV, or 22% of the largest."}, "with_the_guest_on_the_face_of_the_other_material": {"form": "added, 2.2 Å beyond the outermost plane of the face of SiC", "r²SCAN": {"guest_to_neighbours_A": {"C": [2.1]}, "largest_move_of_the_host_A": 0.13, "guest_Bader_charge_e": 0.32, "guest_Hirshfeld_moment_muB": 0.04, "change_in_work_function_eV": -1.28, "segregation_energy_eV": 0.0}, "PBEsol": {"guest_Hirshfeld_moment_muB": 0.06}, "RPBE": {"guest_Hirshfeld_moment_muB": 0.04}, "change_in_work_of_separation_eV_per_guest": {"r²SCAN": 0.04, "PBEsol": -0.01, "RPBE": -0.27}, "at_this_coverage": {"r²SCAN": {"J_m2": 0.01, "percent_of_the_clean_work": 0.3}}, "agreement": "In RPBE it lowers the work of this parting, which isn't the easiest. In r²SCAN and PBEsol the value is within 0.05 eV of zero. They span 0.31 eV, or 115% of the largest."}, "notes_on_the_results": {"doubts": ["In r²SCAN, PBEsol and RPBE, on the faces, the cell without the guest is magnetic, and the guest can change its moments."]}}, "structure": {"about": "The lowest form at the interface, relaxed in r²SCAN, in Å, from the guest outwards. The interface is normal to z.", "cell": [[8.849, 2.189, 0.0], [-6.32, 6.568, 0.0], [0.0, 0.0, 24.694]], "atoms": "Ag 0.00 0.00 0.00; Cu -1.30 2.21 -0.04; Cu 1.32 -2.22 -0.04; Cu -1.30 -2.22 -0.06; Cu 2.58 0.01 -0.03; Cu 1.27 2.25 -0.04; Cu -1.42 -0.70 2.05; Cu 1.28 0.75 -2.15; Cu 0.00 -1.48 -2.16; Cu -2.62 -0.02 -0.05; Cu -1.31 0.74 -2.15; Cu 1.27 -0.74 2.19; Cu 0.00 1.50 2.17; Cu 0.01 -2.80 1.99; Cu 2.48 1.43 2.07; Cu 2.52 -1.45 -2.11; Cu -2.59 1.42 2.05; Cu -0.02 2.91 -2.12; Cu -2.54 -1.45 -2.13; C 1.25 0.76 3.87; Cu -1.19 3.58 1.99; C -1.72 0.04 3.91; Cu -2.55 -2.92 1.97; Cu 3.77 -0.85 2.00; Cu -3.80 2.18 -0.04; Cu 1.26 -3.64 -2.12; Cu 3.81 -2.20 -0.05; Cu 3.78 0.75 -2.12; Cu 2.51 2.94 -2.12; Cu -1.28 -3.65 -2.14; Cu -2.54 2.93 -2.12; Cu 1.26 -0.72 -4.19; Cu 1.35 3.71 2.00; Cu -3.82 0.74 -2.12; Cu -0.02 1.46 -4.18; Cu 2.58 -2.97 2.05; Cu -1.28 -0.73 -4.19; C 0.42 -2.13 3.89; Cu -3.95 -0.77 1.99; Si -0.03 -0.44 4.50; C -0.84 2.94 3.90; Cu 5.04 -0.01 -0.06; Cu 2.52 1.48 -4.19; Cu -5.11 0.02 -0.04; Cu -0.02 -2.91 -4.20; Cu -2.55 1.47 -4.19; Si 0.85 2.48 4.50; Si -2.12 1.74 4.51; C 3.36 -1.44 3.90; Si 2.94 0.27 4.49; C -2.54 -2.88 3.95; Si -2.98 -1.18 4.50; Si 2.09 -2.64 4.51; Cu 5.05 -1.45 -2.13; Si -0.85 -3.36 4.49; Cu -5.07 1.52 2.05; Cu 2.52 -2.90 -4.18; Cu 3.78 -0.71 -4.18; Cu 1.24 3.66 -4.19; Cu -2.54 -2.91 -4.19; Cu -3.80 -0.72 -4.19; Cu -1.28 3.66 -4.18; C -3.81 2.22 3.84; C -4.67 -0.70 3.90; Cu -0.01 0.01 -6.24; C -0.02 -0.45 6.40; Cu 6.32 -2.19 -0.06; Cu -6.32 2.23 -0.06; Cu 1.25 -2.17 -6.24; Cu 2.52 0.03 -6.24; Cu 1.24 2.21 -6.24; Cu -1.28 2.20 -6.24; Cu -2.54 0.01 -6.25; Cu -5.08 1.48 -4.19; Cu -1.28 -2.18 -6.27; Si -5.07 1.01 4.50; C 0.83 2.46 6.40; C -2.13 1.74 6.41; Si 5.05 -1.92 4.49; C 2.93 0.27 6.40; Si -0.44 1.25 7.03; C -2.97 -1.18 6.41; C 2.09 -2.65 6.40; Si 1.67 -0.94 7.03; C -0.85 -3.37 6.40; Si -1.28 -1.67 7.02; Cu 3.78 -2.16 -6.24; Cu -3.81 2.21 -6.23; Si 2.52 1.98 7.02; Si -3.39 0.52 7.03; C -6.74 1.51 3.90; Cu -5.07 0.02 -6.24; Cu 5.05 0.02 -6.26; Si 0.83 -3.86 7.03; C -5.07 1.01 6.40; C 5.04 -1.92 6.40; Si 4.62 -0.21 7.02; Cu 1.25 0.75 -8.29; Cu -1.27 0.74 -8.29; Cu -0.01 -1.45 -8.31; Si 3.78 -3.13 7.03; Cu 2.51 -1.41 -8.28; Cu -0.04 2.94 -8.30; Cu -2.53 -1.44 -8.34; C -0.44 1.25 8.92; C 1.66 -0.94 8.92; Cu 1.24 -3.64 -8.28; Cu 2.49 2.93 -8.29; Cu -3.80 0.75 -8.28; Cu 6.30 -2.17 -6.26; Cu -2.55 2.96 -8.27; Cu 3.78 0.77 -8.30; C -1.28 -1.67 8.92; Cu -6.35 2.20 -6.24; Cu -1.30 -3.64 -8.34; C 2.52 1.97 8.92; C -3.38 0.52 8.93; Si 1.25 0.76 9.55; Si -1.70 0.03 9.55; Si 0.40 -2.16 9.55; Cu 5.03 -1.42 -8.34; C 0.41 4.17 8.92; Si 6.73 -2.40 7.02; Si -0.86 2.96 9.55; C 4.62 -0.21 8.92; C 3.77 -3.13 8.93; Si 3.35 -1.43 9.55; Si -2.54 -2.89 9.54; Cu 1.21 -0.71 -10.39; Cu -0.01 1.52 -10.39; Cu -1.25 -0.69 -10.42; Si -3.81 2.22 9.55; Si -4.65 -0.70 9.55; Cu -2.51 1.53 -10.29; Cu 2.53 1.46 -10.39; Cu -0.04 -2.95 -10.38; C -5.49 2.70 8.92; Cu 2.46 -2.88 -10.29; Cu -3.75 -0.69 -10.38; Cu 3.75 -0.68 -10.42; Cu -1.32 3.73 -10.38; Cu 1.24 3.64 -10.42; Cu -2.55 -2.89 -10.56; C 1.25 0.76 11.44; Cu -5.06 1.43 -10.29; C -1.69 0.03 11.44; C 0.40 -2.17 11.44; Si -6.76 1.48 9.55; C -0.86 2.96 11.44; C 3.34 -1.42 11.44; C -2.55 -2.89 11.44; Si -0.01 -0.47 12.11; C -3.81 2.22 11.45; C -4.64 -0.70 11.44; Si 0.81 2.45 12.11; Si -2.12 1.74 12.10; Si 2.93 0.29 12.11; Si -2.95 -1.18 12.09; Si 2.08 -2.65 12.10; Si -0.87 -3.40 12.09; Si -5.07 0.99 12.10; Si 5.02 -1.90 12.09; C -6.76 1.47 11.44"}, "run_times": ["relaxations with the learned potential PET-MAD, which propose the guest's sites, 3 runs (108 to 163 atoms): 132 to 615 s each on 16 vCPUs (AMD EPYC).", "r²SCAN relaxation, 13 runs (108 to 163 atoms): 87 to 1,539 s each on 8 vCPUs (AMD EPYC, Intel Xeon).", "r²SCAN single point, with a search for lower electronic states, in the DFT code, 9 runs (108 to 163 atoms): 354 to 1,129 s each on 16 vCPUs (AMD EPYC, Intel Xeon).", "r²SCAN single point, with a search for lower electronic states, in the DFT code (108 atoms): 40 s on one H200.", "PBEsol stresses of the perfect crystal, for its lattice, in the DFT code (1 atoms): 4 s on 16 vCPUs (AMD EPYC).", "PBEsol single point, with a search for lower electronic states, in the DFT code, 2 runs (108 atoms): 428 to 595 s each on 8 vCPUs (AMD EPYC).", "RPBE stresses of the perfect crystal, for its lattice, in the DFT code (1 atoms): 5 s on 16 vCPUs (AMD EPYC).", "RPBE single point, with a search for lower electronic states, in the DFT code, 2 runs (108 atoms): 426 to 552 s each on 8 vCPUs (AMD EPYC, Intel Xeon).", "PBEsol single point, with a search for lower electronic states, in the DFT code, 4 runs (163 to 164 atoms): 30 to 67 s each on one H100.", "PBEsol single point, with a search for lower electronic states, in the DFT code (163 atoms): 325 s on 16 vCPUs (AMD EPYC).", "RPBE single point, with a search for lower electronic states, in the DFT code, 4 runs (163 to 164 atoms): 25 to 78 s each on one H100.", "RPBE single point, with a search for lower electronic states, in the DFT code (163 atoms): 305 s on 16 vCPUs (AMD EPYC).", "r²SCAN relaxation (163 atoms): 351 s on 16 vCPUs (AMD EPYC).", "r²SCAN relaxation, 5 runs (163 to 164 atoms): 17 to 42 s each on one H100.", "r²SCAN single point, with a search for lower electronic states, in the DFT code (163 atoms): 907 s on 32 vCPUs (AMD EPYC).", "r²SCAN single point, with a search for lower electronic states, in the DFT code, 3 runs (163 to 164 atoms): 87 to 114 s each on one H100.", "PBEsol single point, with a search for lower electronic states, in the DFT code (163 atoms): 61 s on one H200.", "RPBE single point, with a search for lower electronic states, in the DFT code (163 atoms): 63 s on one H200."]}